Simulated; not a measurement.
{"formula": "LiTl3F6", "space_group": "Fm-3m", "property": "refractive index and optical absorption", "method": {"name": "r²SCAN by independent particles, moved to HSE06's gap, without excitons, local fields, phonons or spin–orbit coupling", "program": "dft", "known_error": "In our tests on 54 crystals with direct gaps over 1.2 eV, it missed the refractive index measured below the gap by 3% on average, while Abbe numbers were about a quarter too high, and absorption near the edge was often only half the measured."}, "notes": ["If p, d or f levels of Tl form a band edge, spin–orbit coupling mixes them, which can brighten a weak or forbidden transition, though not one that parity forbids.", "The onsets rest on HSE06's gap, which is too narrow in such halides, and leave out excitons, which lower a real edge and so take back part of that error. In our tests on five, that gap lay from 1.5 eV under the measured edge of absorption to 0.3 above it.", "The remaining notes are on the crystal's structure and ground state.", "The gap of a halide in r²SCAN is typically 25 to 35% too narrow, by our tests."], "structure": {"cell": {"a": 8.49}, "sites": [["Li", "4a", 0, 0, 0], ["Tl", "4b", 0.5, 0.5, 0.5], ["Tl", "8c", 0.25, 0.25, 0.25], ["F", "24e", 0.244, 0, 0]], "relaxed_in": "r²SCAN", "starting_structure": "a calculated one from the Alexandria database"}, "values": {"refractive_index_at_long_wavelengths": 1.81, "electronic_permittivity": 3.29, "refractive_index_at_589_nm": 1.86, "abbe_number": 27, "onset_of_direct_absorption_at_1_per_μm_eV": 4.31, "onset_above_band_gap_eV": 0.01, "onset_of_direct_absorption_at_10_per_μm_eV": 4.36, "direct_absorption_at_589_nm_per_μm": 0, "efficiency_of_an_ideal_solar_cell_0.5_μm_thick_by_direct_absorption_percent": 0.0}, "ground_state": {"method": "r²SCAN", "program": "dft", "energy_above_hull_meV_per_atom": 10, "magnetic_order": "none"}, "notes_on_the_results": {"notes": ["Every transition is moved up by 0.78 eV, which makes the least direct gap 4.31 eV, as in HSE06. That is also its band gap.", "The transition across r²SCAN's least direct gap, at X, is forbidden or nearly so: its Kane energy 2|p|²/m is under 0.01 eV. The first transition at that point whose mean Kane energy is 1 eV or more lies 0.03 eV higher. But absorption is strong just above that gap, so the transition across the least direct gap doesn't describe the edge.", "Up to 11 eV, the mean ε₂, smoothed by 0.1 eV, has peaks of 2.0 at 4.5 eV, 4.0 at 6.4 eV, 5.9 at 7.7 eV and 6.6 at 9.1 eV."]}, "run_times": {"this_property": ["HSE06 single point with band energies, 2 runs (10 atoms, 3×3×3 k-mesh): 7 s (bands at 1 k-point) and 8 s (bands at 3 k-points) on 16 vCPUs (Intel Xeon).", "r²SCAN single point with independent-particle optics (10 atoms, 5×5×5 k-mesh, 75 bands, k·p interpolation between the k-points): 24 s on 4 vCPUs (Intel Xeon).", "r²SCAN single point with independent-particle optics (10 atoms, 5×5×5 k-mesh, 1 k-point for the optics, 19 empty bands): 9 s on 4 vCPUs (Intel Xeon).", "Together these used 6.2 vCPU-minutes."]}}